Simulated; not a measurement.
{"formula": "C8N4S3", "space_group": "P2_1/c", "property": "effective masses", "method": {"name": "r²SCAN+rVV10 without spin–orbit coupling or phonons, as the bare bands' conductivity masses, averaged over each edge's carriers at 300 K", "program": "The DFT code and BoltzTraP2 26.3.1"}, "notes": ["A carrier's mass is the harmonic mean over directions.", "The distance to the next band is the least at one k-point, among the states within 0.1 eV of the edge.", "A density-of-states mass gives the effective density of states at 300 K, and can lie under the conductivity mass where a band isn't parabolic.", "Coordinates of k are in the reciprocal axes of the conventional cell."], "caution": "The crystal's structure or ground state is in some doubt; see the notes after the results.", "values": {"electron_mass_mₑ": 5.5, "electron_masses_by_direction_mₑ": {"along b": 3.1, "at 15° from c": 5.3, "at 15° from the normal to the bc plane": 29}, "electron_density_of_states_mass_mₑ": 4.4, "effective_density_of_conduction_states_at_300_K_per_cm3": 2.3e+20, "conduction_bottom_at": "zone-boundary point k = (0.5, 0, 0)", "distance_to_the_next_conduction_band_eV": 0.0, "hole_mass_mₑ": 3.0, "hole_masses_by_direction_mₑ": {"at 5° from the normal to the ab plane": 2.4, "at 5° from a": 3.4, "along b": 3.7}, "hole_density_of_states_mass_mₑ": 2.7, "effective_density_of_valence_states_at_300_K_per_cm3": 1.1e+20, "valence_top_at": "zone-boundary point k = (0.5, 0, 0)", "distance_to_the_next_valence_band_eV": 0.04}, "structure": {"cell": {"a": 11.836, "b": 6.652, "c": 14.068, "beta": 123.62}, "sites": [["C", "4e", 0.0236, 0.0495, 0.3918], ["C", "4e", 0.0991, 0.614, 0.8933], ["C", "4e", 0.2018, 0.6107, 0.8742], ["C", "4e", 0.246, 0.6907, 0.3769], ["C", "4e", 0.2907, 0.1478, 0.1766], ["C", "4e", 0.3087, 0.0085, 0.2598], ["C", "4e", 0.3531, 0.6813, 0.7623], ["C", "4e", 0.3859, 0.7379, 0.6836], ["N", "4e", 0.0417, 0.6835, 0.1126], ["N", "4e", 0.1852, 0.5465, 0.3958], ["N", "4e", 0.2767, 0.2348, 0.61], ["N", "4e", 0.4189, 0.716, 0.123], ["S", "4e", 0.0728, 0.8594, 0.9162], ["S", "4e", 0.2707, 0.1045, 0.3554], ["S", "4e", 0.378, 0.63, 0.3593]], "relaxed_in": "r²SCAN+rVV10", "starting_structure": "a measured one from the Crystallography Open Database"}, "ground_state": {"method": "r²SCAN+rVV10", "program": "dft", "energy_above_hull_meV_per_atom": 485, "magnetic_order": "none"}, "notes_on_the_results": {"notes": ["The remaining notes are on the crystal's structure and ground state.", "In our tests on crystals of molecules, so narrow a gap in r²SCAN+rVV10 was typically 25 to 40% narrower than HSE06's, which may itself be too narrow."], "on_the_method": {"known_error": "We have no test on crystals of molecules or on bands as narrow as its electrons' and holes', whose masses depend strongly on the functional, and whose real carriers often hop as small polarons."}}, "run_times": {"this_property": ["r²SCAN+rVV10 single point with band energies, 6 runs (60 atoms, 12 k-points): from 14 s (bands at 21 k-points) to 2.1 min (bands at 320 k-points) on 16 vCPUs (Intel Xeon), summing to 8.2 min.", "BoltzTraP2, band interpolation and Boltzmann transport (60 atoms, 8 bands, 433 irreducible k-points): 11 s on 4 vCPUs (AMD EPYC).", "Together these used 2.2 vCPU-hours."]}}